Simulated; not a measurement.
{"formula": "YMnSi2", "space_group": "P2_1/m", "property": "Bader charges", "method": {"name": "r²SCAN, with Bader's analysis of the density", "program": "our DFT code", "known_error": "In our tests on over 100 crystals, our DFT code's and VASP's mean charges of an element differed by 0.01 e in the median, and by about 0.3 e at most, in perchlorates, where our DFT code's match a calculation with all the electrons."}, "notes": ["Sites are numbered by element in the order of the structure's list, and are given only where an element's atoms differ by 0.05 e or more.", "A Bader charge is not an oxidation state: in a salt it's usually smaller, and in an alloy it also counts how the atoms share the space.", "Our own script averages the atoms' charges, and gives any maximum of the density on a bond between two like atoms of a non-metal or metalloid to those atoms.", "Electrons between the atoms, as in an electride, count as an atom's unless the density has a maximum there.", "The remaining notes are on the crystal's structure and ground state.", "r²SCAN can give a metal moments that are too large, or that the real one lacks, and can choose the wrong order."], "values": {"mean_charges_e": {"Y": 1.63, "Mn": 0.17, "Si": -0.9}, "charges_of_unlike_sites_e": {"Si1": -1.06, "Si2": -0.74}, "mean_basin_volumes_Å3": {"Y": 15.7, "Mn": 13.7, "Si": 20.1}}, "structure": {"cell": {"a": 4.491, "b": 3.792, "c": 8.274, "beta": 98.83}, "sites": [["Y", "2e", 0.0598, 0.25, 0.1947], ["Mn", "2e", 0.3913, 0.25, 0.6136], ["Si", "2e", 0.4653, 0.25, 0.9099], ["Si", "2e", 0.8575, 0.25, 0.5303]], "relaxed_in": "r²SCAN", "starting_structure": "a calculated one from the Alexandria database"}, "ground_state": {"method": "r²SCAN", "program": "our DFT code", "energy_above_hull_meV_per_atom": 7, "magnetic_order": "antiferromagnetic"}, "notes_on_the_results": {"notes": ["The remaining notes are on the crystal's structure and ground state.", "The crystal lies 7 meV per atom above another structure of this formula, one built by analogy with a form of SmMnSi₂, in space group Cmcm."]}, "run_times": {"this_property": ["Our DFT code, r²SCAN single point with Bader charges (16 atoms, 336 k-points, spin-polarised): 2.0 min on 16 vCPUs (Intel Xeon)."]}}